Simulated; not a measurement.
{"formula": "InHCl", "space_group": "I4/mmm", "property": "electric field gradients and quadrupole couplings", "method": {"name": "r²SCAN+rVV10", "program": "dft", "known_error": "In our tests on 74 crystals, 83 quadrupole couplings of various elements lay typically 10% from the measured ones, and within 25% four times in five, though small ones can be far off."}, "notes": ["The gradients are for atoms at rest. Vzz is the tensor's principal value of largest size. A coupling is the size of eQVzz/h, for the isotope's tabulated quadrupole moment Q (Stone, IAEA, INDC(NDS)-0833, 2021).", "Spin–orbit coupling is left out, which can move the gradients at and beside In. In our tests it moved some heavy elements' by next to nothing, and Bi's in Bi₂Se₃ by over half.", "Our tests had no ²H.", "The remaining notes are on the crystal's structure and ground state.", "The gap in r²SCAN+rVV10 is typically 20 to 30% too narrow, by our tests."], "values": {"sites": {"In": {"Vzz_1e21_V_per_m2": -6.87, "asymmetry": 0.0, "isotope": "115In", "quadrupole_coupling_size_MHz": 128, "highest_NQR_line_MHz": 21.4}, "H": {"Vzz_1e21_V_per_m2": 3.15, "asymmetry": 0.0, "isotope": "2H", "quadrupole_coupling_size_MHz": 0.218, "highest_NQR_line_MHz": 0.163}, "Cl": {"Vzz_1e21_V_per_m2": 0.7, "asymmetry": 0.0, "Vzz_axis": "along c (along its bonds to H and In)", "isotope": "35Cl", "quadrupole_coupling_size_MHz": 1.38, "highest_NQR_line_MHz": 0.69}}}, "structure": {"cell": {"a": 4.221, "c": 16.441}, "sites": [["In", "4e", 0, 0, 0.139], ["H", "4e", 0, 0, 0.4773], ["Cl", "4e", 0, 0, 0.3099]], "relaxed_in": "r²SCAN+rVV10", "starting_structure": "a calculated one from the Alexandria database"}, "ground_state": {"method": "r²SCAN+rVV10", "program": "dft", "energy_above_hull_meV_per_atom": 36, "magnetic_order": "none"}, "notes_on_the_results": {"notes": ["By Löwdin's projections, Cl's p orbital along the axis of Vzz holds 1.79 electrons, and the two across it 1.81 each on average. These counts move charge from anions to cations, so they compare only between sites with like neighbours, and to about 0.03 electron. In our tests an imbalance of under 0.2 electron followed the gradient poorly.", "The remaining notes are on the crystal's structure and ground state.", "The crystal's relaxation began in space group P-1 with 6 atoms in the primitive cell, and ended within 0.03 Å of the higher symmetry of space group I4/mmm."]}, "run_times": {"this_property": ["r²SCAN+rVV10 single point with electric field gradients (6 atoms, 280 k-points): 6 s on 16 vCPUs (Intel Xeon).", "r²SCAN+rVV10 single point (6 atoms, 280 k-points): 8 s on 16 vCPUs (Intel Xeon).", "Together these used 3.7 vCPU-minutes."]}}